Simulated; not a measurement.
{"formula": "BiTe", "space_group": "P-3m1", "property": "lattice thermal conductivity", "of": {"temperature_K": 600}, "method": {"name": "the phonons' Boltzmann equation with three-phonon, four-phonon and isotope scattering but none by electrons, and wave-like tunnelling between branches, on forces from r²SCAN+rVV10", "program": "The DFT code, phono3py 4.13 and FourPhonon 1.3, with our own scripts for the force constants", "known_error": "In our tests near 300 K, some in PBEsol, crystals that were too anharmonic for this method or had imaginary modes came out at 0.3 to 4 times the measured value."}, "notes": ["The supercells' electrons are smeared by 0.2 eV, which weakens any anomaly that comes from the Fermi surface.", "Wavevectors q are in the reciprocal axes of the conventional cell.", "The vibrations are calculated without spin–orbit coupling, which can shift them with such heavy atoms."], "caution": "Some of these results are doubtful; see the notes after them.", "values": {"conductivity_W_per_m_K": null}, "structure": {"cell": {"a": 4.422, "c": 24.748}, "sites": [["Bi", "2c", 0, 0, 0.1278], ["Bi", "2d", "1/3", "2/3", 0.2911], ["Bi", "2d", "1/3", "2/3", 0.5335], ["Te", "2c", 0, 0, 0.3604], ["Te", "2d", "1/3", "2/3", 0.0593], ["Te", "2d", "1/3", "2/3", 0.7902]], "relaxed_in": "r²SCAN+rVV10", "starting_structure": "a measured one from the Crystallography Open Database"}, "ground_state": {"method": "r²SCAN+rVV10", "program": "dft", "energy_above_hull_meV_per_atom": 3, "magnetic_order": "none"}, "notes_on_the_results": {"notes": ["The conductivity isn't settled, since in displacements as large as thermal motion's at 600 K the cubic forces are 30.4% of the harmonic ones, and we trust force constants of the lattice at rest only up to 30%. Its phonons' widths are on average 4.7% of their frequencies. The fitted force constants give no imaginary phonon.", "The solution itself came to 0.70 W/(m K), as a mean over directions. That and the figures below may be far off, and count as no values. In our tests, crystals that were too anharmonic mostly came out at 0.4 to 0.9 times their measured conductivities, but CuI at 4 times. The force constants were fitted to the forces in 90 randomly displaced supercells, without the long-range forces of Born charges, which need a gap.", "By direction, the solution came to 0.90 W/(m K) in the plane of a and b, and 0.28 along c. The lowest isn't settled, since much of it is tunnelling between modes, which this method overestimates across weakly bound layers or chains.", "In r²SCAN+rVV10 the crystal has no gap, or one of under 0.1 eV. Heat that electrons carry, which is most of a good metal's, is left out, and so is their scattering of phonons. In our test, InAs, InSb and black phosphorus, whose calculated gaps are under 0.1 eV, came within 13% of their measured conductivities. Cu, TiC and θ-TaN came within 15% of the lattice's part in published calculations that have that scattering, but W was 4 times as high. Al was about 2 to 3.5 times as high as published even without it. TiN, HfN, TaC and NbC, which were checked for their high values, were 4 to 9 times as high as published lattice parts.", "The heat capacity is 1.18 MJ/(m³ K). In displacements as large as classical thermal motion's, the cubic forces are 30% of the harmonic ones. The strongest bonds set that figure, which says little of a loosely held atom. Over all the modes, most of which carry little heat, the phonons' widths are on average 4.7% of their frequencies, and would be 2.8% without four-phonon scattering. Four-phonon collisions make 20% of the scattering of those that carry the heat.", "Half of the heat is carried by phonons below 27 cm⁻¹, and nine tenths below 67, in a spectrum that reaches 142. Half is carried by free paths of over 8.0 nm, in modes that hold 2.5% of the heat capacity. Half is carried by phonons that are faster than 1.1 km/s, and half by those that live longer than 7.7 ps. These medians follow whichever modes still carry the heat, so more scattering can raise them.", "By frequency, in steps of 20 cm⁻¹ from zero, the shares of the heat are 34, 39, 15, 3, 3 and 4%, with 2% above 120. By branch, counted from the lowest at each wavevector, the first 6 carry 18, 14, 11, 7, 13 and 5%, and the other 30 together 33%.", "These are the 8 modes with the largest shares of the heat on this mesh of 675 wavevectors, each with its number of equivalent wavevectors, its frequency, speed and lifetime, and their joint share: branch 5 at q = (1/15, 0, 0), ×6, 17 cm⁻¹, 2.4 km/s, 18 ps, 3.3%; branch 5 at q = (0, 1/15, 1/3), ×6, 18 cm⁻¹, 2.3 km/s, 25 ps, 3.2%; branch 2 at q = (1/15, 0, 0), ×6, 9 cm⁻¹, 1.7 km/s, 31 ps, 2.8%; branch 1 at q = (1/15, 0, 1/3), ×6, 8 cm⁻¹, 1.1 km/s, 87 ps, 2.6%; branch 1 at q = (1/15, 0, 0), ×6, 9 cm⁻¹, 1.6 km/s, 24 ps, 2.0%; branch 1 at q = (1/15, 1/15, 1/3), ×12, 13 cm⁻¹, 1.4 km/s, 20 ps, 1.6%; branch 1 at q = (1/15, 1/15, 0), ×6, 11 cm⁻¹, 1.1 km/s, 50 ps, 1.4%; branch 1 at q = (0, 1/15, 1/3), ×6, 10 cm⁻¹, 1.6 km/s, 19 ps, 1.3%. The modes nearest Γ also stand for the longer waves that the mesh misses, so their shares, and those of the lowest frequencies, depend on the mesh. The four-phonon rates are sampled at random, so the lifetime and share of a mode that is scattered mostly that way can be far off.", "It would be 27% higher without four-phonon scattering, the same with one isotope of each element, and 3% lower by relaxation times, which treat every collision as resisting the flow. Tunnelling between modes gives 19% of it, or 0.13 W/(m K), which is left out of the shares of the heat above. Tunnelling isn't calculated again for any figure in grains, with one isotope or without four-phonon scattering. Our own correction for the longest sound waves, which phono3py's mesh samples poorly, gives 7% of the conductivity. In grains of 100 nm, whose walls scatter every phonon, it is 0.61 W/(m K), or 87% as much.", "At 600 K its phonons are strongly damped. Heat then also shifts their frequencies, which is left out, and can change the value by a third or more.", "A separate calculation of its harmonic spectrum, by frozen waves, found no imaginary mode at its own wavevectors.", "The remaining notes are on the crystal's structure and ground state.", "The ground state's bands, in r²SCAN+rVV10, touch or overlap only slightly, and that functional can close a real gap.", "Spin–orbit coupling takes the ground state's density of states at the Fermi level from 0.02 to 0.07 per eV per atom."]}, "run_times": {"this_property": ["Drawing of randomly displaced supercells: 1 s on 4 vCPUs (AMD EPYC).", "r²SCAN+rVV10 single point, 94 runs: from 52 s (36 atoms, 18 k-points) to 11 min (60 atoms, 32 k-points) on 16 vCPUs (AMD EPYC), summing to 4.0 h.", "phono3py and FourPhonon, phonon Boltzmann transport with three-phonon scattering and randomly sampled four-phonon processes, after a fit of force constants to given forces (12 atoms, 675 three-phonon q-points): 2.9 min on 16 vCPUs (AMD EPYC).", "Together these used 65 vCPU-hours."]}}